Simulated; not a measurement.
{"formula": "LaRh2GaSn", "space_group": "P4/nmm", "property": "Mössbauer parameters", "of": {"nucleus": "119Sn"}, "method": {"name": "r²SCAN", "program": "dft", "known_error": "In our tests its isomer shifts missed 27 measured ones by 0.12 mm/s on average, and its splittings were typically a quarter off, and too large for tin(II)."}, "notes": ["The parameters are for atoms at rest. Velocities are for the γ ray of 23.87 keV. The splitting has the sign of eQVzz, for the excited level's tabulated quadrupole moment Q of −132 mb (Stone, IAEA, INDC(NDS)-0833, 2021).", "The isomer shift is against CaSnO₃ or SnO₂, from the density at the nucleus by a straight line that is fitted to the measured shifts of 27 sites. How well it ranks similar crystals hasn't been tested.", "Spin–orbit coupling is left out, which can move the gradients at and beside Sn. In our tests it moved some heavy elements' by next to nothing, and Bi's in Bi₂Se₃ by over half."], "values": {"sites": {"Sn": {"isomer_shift_mm_per_s": 1.68, "quadrupole_splitting_mm_per_s": 0.4, "Vzz_1e21_V_per_m2": -4.78, "asymmetry": 0, "Vzz_axis": "along c (towards a neighbouring Rh)"}}}, "structure": {"origin_choice": 2, "cell": {"a": 4.446, "c": 10.32}, "sites": [["La", "2c", 0.25, 0.25, 0.2549], ["Rh", "2a", 0.75, 0.25, 0], ["Rh", "2c", 0.25, 0.25, 0.6094], ["Ga", "2b", 0.75, 0.25, 0.5], ["Sn", "2c", 0.25, 0.25, 0.8637]], "relaxed_in": "r²SCAN", "starting_structure": "a calculated one from the Open Quantum Materials Database"}, "ground_state": {"method": "r²SCAN", "program": "dft", "energy_above_hull_meV_per_atom": 33, "magnetic_order": "none"}, "notes_on_the_results": {"notes": ["By Löwdin's projections, Sn's valence shell holds 1.33 s and 2.79 p electrons, of which the p orbital along the axis of Vzz holds 0.95 electrons, and the two across it 0.92 each on average. These counts move charge from anions to cations, so they compare only between sites with like neighbours, and to about 0.03 electron. In our tests an imbalance of under 0.2 electron followed the gradient poorly. In a few test crystals an s electron was worth about +3.6 mm/s of shift, and a p electron −0.4."]}, "run_times": {"this_property": ["r²SCAN single point with electric field gradients, 2 runs (10 atoms): 14 s (968 k-points) and 19 s (1,960 k-points) on 16 vCPUs (AMD EPYC).", "r²SCAN single point (10 atoms, 432 k-points): 33 s on 4 vCPUs (AMD EPYC).", "Together these used 11 vCPU-minutes."]}}